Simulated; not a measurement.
{"formula": "NbMnAu2", "space_group": "P4/mmm", "property": "magnetic ground state among collinear orders", "method": {"name": "r²SCAN", "program": "dft", "known_error": "On metals of V to Ni other than oxides and halides in our tests, it told rightly whether a magnet has a net moment or is an antiferromagnet in 82 of 96, made strong magnets' net moments 14% too large on average, and gave moments to 13 of 22 that have no magnetic order. Its competing phases and elements may have used any of our builds. Put on one zero, their energies agreed within 0.13 meV per atom in nine of ten, but about one magnetic run in fifty ended in another state."}, "notes": ["The moments are spins alone, and a site's is that within a sphere whose radius is about 0.4 of its atom's shortest bond.", "The values with spin–orbit coupling rest on a further run, with no atom moved and the spins started along c. All the others leave it out.", "Plain r²SCAN's moments in the antiferromagnetic metals that we tested were about right where the measured ones are large, but 1 to 2 μB too high where those are about 2 μB or less. Plain r²SCAN also gives moments, small or large, to many metals that have no magnetic order."], "caution": "Some of these results are doubtful; see the notes after them.", "values": {"magnetic_order": "antiferromagnetic", "kind_of_order_is_decided_in_this_method": true, "net_moment_μB_per_formula_unit": 0.0, "site_moments_μB": {"Mn": [4.19, -4.19]}, "with_spin_orbit": {"sizes_of_spin_moments_μB": {"Mn": 4.18}}, "without_it_on_the_same_k_points": {"sizes_of_spin_moments_μB": {"Mn": 4.19}}, "list_of_orders": [{"order": "the ground state's order (spins opposed in all of the Mn–Mn pairs at 2.91 Å, none at 4.11 Å and all at 7.99 Å)", "energy_meV_per_magnetic_atom": -51}, {"order": "spins opposed in all of the Mn–Mn pairs at 2.91 Å, none at 4.11 Å and none at 7.99 Å", "energy_meV_per_magnetic_atom": -35}, {"order": "spins opposed in none of the Mn–Mn pairs at 2.91 Å, none at 4.11 Å and all at 7.99 Å", "energy_meV_per_magnetic_atom": -11.1}, {"order": "spins opposed in half of the Mn–Mn pairs at 2.91 Å, half at 4.11 Å and none at 7.99 Å", "energy_meV_per_magnetic_atom": -7.5}, {"order": "parallel spins", "energy_meV_per_magnetic_atom": 0}]}, "structure": {"cell": {"a": 2.894, "c": 8.035}, "sites": [["Nb", "1a", 0, 0, 0], ["Mn", "1b", 0, 0, 0.5], ["Au", "2h", 0.5, 0.5, 0.2599]], "relaxed_in": "r²SCAN", "starting_structure": "a calculated one from the Alexandria database"}, "ground_state": {"method": "r²SCAN", "program": "dft", "energy_above_hull_meV_per_atom": 67}, "notes_on_the_results": {"notes": ["By their coarse meshes of k-points, the list's energies can be several meV off.", "Spins are opposed in all of the Mn–Mn pairs at 2.89 Å and in none at 4.09 Å. The spins form alternating (111) layers, 2.0 Å apart.", "This is the lowest state found from eight collinear starts. The list's distances and energies, per Mn, are from rougher runs with fewer k-points, on the structure relaxed from parallel spins. With the two compared states relaxed and with the full k-points, this state lies 52 meV per Mn below parallel spins. The list leaves out further states, from +18.4 up."]}}